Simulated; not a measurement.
{"formula": "ZrTiNi", "space_group": "P4/nmm", "property": "orbital make-up of the electronic states", "method": {"name": "r²SCAN, with Löwdin's projections of the states", "program": "our DFT code", "known_error": "In our tests on 61 crystals, our DFT code and VASP agreed within 0.05 eV on a centre and 1 point on a share nine times in ten, but another choice of orbitals often changes a share by 10 to 60% of itself, and typically moves a centre by 0.1 eV, or by 0.3 for an early metal's d and 0.7 for a metal's p."}, "notes": ["Our DFT code projects the states on free atoms' orbitals, made orthogonal by Löwdin's method, and our own script averages over energy, so counts and shares are approximate.", "A shell's centre is the mean energy of the middle 80% of its filled states, over all its element's atoms, and its marks are the means around their 10% and 90% points. Its count includes its share of the bonds, so a formally empty shell has one too.", "Energies are from the Fermi level, and states are counted down to −12 eV, or −17 for Zr 4d and Ti 3d. A shell may have gaps between its marks, so its centre is a mean and needn't be a level. Weight in a distant band can pull a mark far out, and the centre too.", "Densities of states are of both spins, and are converged to about 5%, except beside narrow peaks and in dips. Those at the Fermi level are averaged over about 0.1 eV, so beside a steep edge they take in its tail.", "The rest of the states lies in shells that aren't named, such as most elements' outer s, or in no orbital, as between the atoms. Most metals' empty p shells aren't projected on, so their neighbours' counts and shares take in part of that weight."], "caution": "The crystal's structure or ground state is in some doubt; see the notes after the results.", "structure": {"origin_choice": 2, "cell": {"a": 4.144, "c": 6.029}, "sites": [["Zr", "2c", 0.25, 0.25, 0.3774], ["Ti", "2a", 0.75, 0.25, 0], ["Ni", "2c", 0.25, 0.25, 0.7853]], "relaxed_in": "r²SCAN", "starting_structure": "a calculated one from the Alexandria database"}, "values": {"filled_shells": {"Zr 4d": {"electrons_per_atom": 3.1, "centre_eV": -2.03, "lower_mark_eV": -3.9, "upper_mark_eV": -0.7}, "Ti 3d": {"electrons_per_atom": 2.9, "centre_eV": -2.21, "lower_mark_eV": -3.8, "upper_mark_eV": -0.7}, "Ni 3d": {"electrons_per_atom": 8.7, "centre_eV": -2.99, "lower_mark_eV": -3.6, "upper_mark_eV": -2.1}}, "states_at_the_fermi_level_per_eV_per_atom": 0.5, "mean_states_per_eV_per_atom_in_ranges_from_the_fermi_level": {"−1.5 to 0 eV": 0.86, "−0.3 to 0 eV": 0.33, "0 to 0.3 eV": 1.09, "0 to 1.5 eV": 1.36}, "shares_at_the_fermi_level_percent": {"Zr 4d": 37, "Ti 3d": 35, "Ni 3d": 19, "the rest": 9}, "states_at_the_fermi_level_per_eV_per_atom_of_its_element": {"Zr 4d": 0.56, "Ti 3d": 0.53, "Ni 3d": 0.28}}, "ground_state": {"method": "r²SCAN", "program": "our DFT code", "energy_above_hull_meV_per_atom": 16, "magnetic_order": "none"}, "notes_on_the_results": {"notes": ["Within 1.5 eV of the Fermi level the density of states, per eV and atom and averaged over about 0.1 eV, is highest (1.61) at +0.35 eV. Within 1.5 eV of the Fermi level it is lowest (0.32) at −0.20 eV.", "The remaining notes are on the crystal's structure and ground state.", "The crystal lies 16 meV per atom above another structure of this formula, one built by analogy with a form of ZrNiSi, in space group Pnma."]}, "run_times": {"this_property": ["Our DFT code, r²SCAN single point with density of states (6 atoms, 486 k-points, 2,816-point k-mesh for the density of states): 34 s on 4 vCPUs (AMD EPYC)."]}}